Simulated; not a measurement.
{"what": "The passage of one Cu atom through monolayer 1H-MoTe₂ with one Te vacancy in the upper face.", "series": ["Metals through monolayer 1H-MoTe₂ with one Te vacancy in the upper face (the metal changes)", "Cu through openings in monolayer 1H-MoTe₂ (the opening changes)", "Cu through sheets with one chalcogen vacancy in the upper face (the sheet changes)"], "method": "Plane-wave PAW DFT in our DFT code, with a smooth cutoff about 450 eV, Gaussian smearing of 0.01 eV, a dipole correction and a search for lower electronic states at each minimum and top. Structures, and every value that names no other method, are from r²SCAN+rVV10 on Γ alone, at its own lattice constant. The values of HSE06+rVV10, rev-vdW-DF2, RPBE are single points at those structures, and not their own minima or saddles. HSE06's rVV10 has our DFT code's own fitted damping. RPBE has no dispersion. Each value under energies includes the change that r²SCAN+rVV10 gave on a Γ-centred 3×3 k-mesh. The periodic cell is neutral, with one guest, and the sheet free-standing, with no substrate, metal film or field. Energies are static, with no zero-point or thermal terms, and with collinear spin and no spin–orbit coupling.", "search": "The learned potential PET-MAD-S 1.6 proposed the structures: it dropped the atom on up to ten spots of each face (or of one, where they're alike) and put it at 16 random places in the sheet, all within 2.6 Å of the defect's middle, and relaxed 13 ways through, of which 2 had their minima relaxed in DFT. The minima and tops given here were then relaxed in r²SCAN+rVV10, with every atom free and the cell fixed, the tops by a climbing elastic band. The atom was also dropped into the widest channel in r²SCAN+rVV10 itself. The path is the lowest over all those hops, which may be joined through copies by symmetry. Hops that looked far lower than the highest weren't climbed. No path was tried on which the atom stays behind in place of one of the sheet's, so a lower route may exist.", "lab_check": "The barriers are unchecked, as we found no measured one for a metal's passage through a known opening. Against related measurements, mostly on supported sheets or bulk crystals, r²SCAN+rVV10 missed two of our marks. Taking a top under the free atom's energy plus 0.3 eV as passable, it gave 4 of 5 reported outcomes (3 of them inferred with DFT's help), but not the only one that was blocked, Au at bilayer silica. For K on graphene it gave a binding 46% (0.46 eV) stronger, and a height just over 7% lower, than those on graphite, against marks of 25% and 7%. It met our marks on 6 bond lengths in graphene's holes (1.2% off on average; 4 are EXAFS fits of N-doped carbon powders) and on adatoms' sites and magnetism (5 of 6 right, but not Co's site).", "known_errors": "The search can miss a lower path or minimum. A second one, with other random starts and twice the effort, moved 5 of 58 random cases' barriers by over 0.1 eV: one down by 0.4 eV (53%), and four up by 8 to 14%. Another learned potential led DFT to a barrier over 0.1 eV lower in 2 of 27 (by 4 to 5%), and to such a deeper minimum in 1 of 28 (by 7% of its binding). Cells about twice as large moved 10 barriers by 0.05 eV on average (1.5% of their mean, but 45% of the smallest), and their binding energies by up to 7%, though the cases that depend most on the k-mesh weren't among them. In 4 cases VASP, on the same structures, differed by up to 0.02 eV in the barrier (at most 8%) and up to 0.13 eV in the binding energy (29% of that one).", "definitions": "A minimum counts if the guest has pulled none of the sheet's atoms from its place and lies within 3.4 Å of the defect's axis, or else only where no other was found. A landing is the lowest such one that an atom dropped from that side relaxed into, which can lie within the sheet, or at which the proposed paths stopped at over 2.3 Å from the middle on that side, if the way from there has the same top. A barrier is the path's top over that landing, so it leaves out the energy to get away again afterwards. The binding energy is the free atom's and the empty sheet's, less that of the deepest minimum that counts, which needn't lie on the path. A height is over the sheet's middle plane, as that lies about the atom. The solid metal is fcc Cu.", "empty_sheet": {"cell": "Mo21Te41", "unstrained_lattice_constant_A": 3.54, "faces_are_alike": false, "widest_straight_channel_radius_to_the_nuclei_A": 1.93, "cell_moment_muB": {"r²SCAN+rVV10": 0.0, "HSE06+rVV10": 0.0, "rev-vdW-DF2": 0.0, "RPBE": 0.0}, "highest_filled_and_lowest_empty_level_from_the_upper_vacuum_eV": {"r²SCAN+rVV10": [-5.1, -4.12], "HSE06+rVV10": [-5.35, -3.97]}, "about": "This is the lowest form that was found from starts near the plain cut. One whose atoms have hopped to other sites could be lower.", "largest_move_as_the_opening_relaxed_A": 0.22}, "free_atom_moment_muB": {"r²SCAN+rVV10": 1.0, "HSE06+rVV10": 1.0, "rev-vdW-DF2": 1.0, "RPBE": 1.0}, "outcome": "The highest hop stays outside the sheet, on one face, so the crossing itself is easier than the barrier.", "energies": {"barrier_from_above_eV": {"r²SCAN+rVV10": 2.11, "HSE06+rVV10": 1.87, "rev-vdW-DF2": 2.15, "RPBE": 1.97}, "barrier_from_below_eV": {"r²SCAN+rVV10": 0.48, "HSE06+rVV10": 0.41, "rev-vdW-DF2": 0.29, "RPBE": 0.24}, "binding_energy_eV": {"r²SCAN+rVV10": 3.74, "HSE06+rVV10": 3.54, "rev-vdW-DF2": 3.31, "RPBE": 2.68}, "top_over_the_free_atom_eV": {"r²SCAN+rVV10": -1.64, "HSE06+rVV10": -1.67, "rev-vdW-DF2": -1.16, "RPBE": -0.7}, "deepest_minimum_over_the_solid_metal_eV": {"r²SCAN+rVV10": 0.39}, "top_over_the_solid_metal_eV": {"r²SCAN+rVV10": 2.5}, "deepest_minimum_over_an_adatom_on_the_perfect_sheet_eV": {"r²SCAN+rVV10": -1.99, "HSE06+rVV10": -2.04, "rev-vdW-DF2": -2.01, "RPBE": -1.92}, "top_over_an_adatom_on_the_perfect_sheet_eV": {"r²SCAN+rVV10": 0.12, "HSE06+rVV10": -0.17, "rev-vdW-DF2": 0.14, "RPBE": 0.06}}, "agreement": {"barrier_from_above": "The 4 functionals span 0.28 eV (13% of r²SCAN+rVV10's value), and agree on the sign.", "binding_energy": "The 4 functionals span 1.06 eV (28% of r²SCAN+rVV10's value), and agree on the sign.", "top_over_the_free_atom": "The 4 functionals span 0.97 eV (59% of r²SCAN+rVV10's value), and agree on the sign."}, "rates": {"about": "log₁₀ of the passages a second of an atom at the upper landing, by Arrhenius's law with an assumed, and not calculated, attempt frequency of 10¹³ per second. It leaves out getting away on the far side, and the atom's leaving by easier ways.", "at_100_C": {"r²SCAN+rVV10": -15.5, "HSE06+rVV10": -12.3, "rev-vdW-DF2": -16.0, "RPBE": -13.6, "spread_in_decades": 3.8}, "at_400_C": {"r²SCAN+rVV10": -2.8, "HSE06+rVV10": -1.0, "rev-vdW-DF2": -3.1, "RPBE": -1.7, "spread_in_decades": 2.1}}, "landing_from_above": {"height_A": 1.56, "nearest_neighbours_A": {"Mo": [2.56, 2.56, 2.6]}, "guest_hirshfeld_moment_muB": 0.11, "guest_bader_charge_e": -0.1, "largest_move_of_a_sheet_atom_A": 0.22, "cell_moment_muB": {"r²SCAN+rVV10": 1.0, "HSE06+rVV10": 1.0, "rev-vdW-DF2": 1.0, "RPBE": 1.0}, "highest_filled_and_lowest_empty_level_from_the_upper_vacuum_eV": {"r²SCAN+rVV10": [-4.75, -4.31], "HSE06+rVV10": [-5.12, -4.16]}}, "landing_from_below": {"height_A": -2.82, "nearest_neighbours_A": {"Te": [2.44, 2.45, 2.45], "Mo": [2.77]}, "guest_hirshfeld_moment_muB": 0.01, "guest_bader_charge_e": 0.22, "largest_move_of_a_sheet_atom_A": 0.2, "cell_moment_muB": {"r²SCAN+rVV10": 1.0, "HSE06+rVV10": 1.0, "rev-vdW-DF2": 1.0, "RPBE": 1.0}, "highest_filled_and_lowest_empty_level_from_the_upper_vacuum_eV": {"r²SCAN+rVV10": [-4.78, -4.24], "HSE06+rVV10": [-5.24, -4.14]}}, "top_of_the_path": {"height_A": -3.41, "nearest_neighbours_A": {"Te": [2.45, 2.45]}, "guest_hirshfeld_moment_muB": 0.01, "guest_bader_charge_e": 0.28, "largest_move_of_a_sheet_atom_A": 0.19, "cell_moment_muB": {"r²SCAN+rVV10": 1.0, "HSE06+rVV10": 1.0, "rev-vdW-DF2": 1.0, "RPBE": 1.0}, "highest_filled_and_lowest_empty_level_from_the_upper_vacuum_eV": {"r²SCAN+rVV10": [-4.76, -4.18], "HSE06+rVV10": [-5.22, -4.09]}, "energy_of_bending_the_sheet_alone_eV": 0.23}, "path": {"about": "From above to below, in r²SCAN+rVV10, without the finer mesh. Energies count from the landing from above, and the images' include the smearing's entropy.", "steps": [{"minimum_eV": 0.0, "height_A": 1.56, "nearest_neighbours_A": {"Mo": [2.56, 2.56, 2.6]}}, {"hop": "climbed", "top_eV": 2.02, "images_height_A": [1.56, 1.48, 1.0, 0.08, -0.55, -0.93, -1.7, -2.6, -3.22], "images_eV": [0.0, 0.11, 0.65, 1.51, 1.44, 1.41, 1.69, 2.02, 1.9], "images_cell_moment_muB": [1.0, 1.0, 1.0, 1.0, 1.0, 1.0, 1.0, 1.0, 1.0], "its_dips_relaxed": [{"minimum_eV": 1.4, "height_A": -0.82, "nearest_neighbours_A": {"Mo": [2.42, 2.42, 2.42], "Te": [2.44, 2.46, 2.47]}}]}, {"minimum_eV": 1.9, "height_A": -3.22, "nearest_neighbours_A": {"Te": [2.52, 2.52, 2.52]}}, {"hop": "climbed", "top_eV": 2.1, "images_height_A": [-3.22, -3.32, -3.41, -3.19, -2.82], "images_eV": [1.9, 1.96, 2.1, 1.89, 1.61], "images_cell_moment_muB": [1.0, 1.0, 1.0, 1.0, 1.0]}, {"minimum_eV": 1.61, "height_A": -2.82, "nearest_neighbours_A": {"Te": [2.44, 2.45, 2.45], "Mo": [2.77]}}], "crosses_this_far_from_the_axis_A": 1.9, "higher_paths_tops_eV": [2.45]}, "structures": {"about": "Cartesian positions in Å, from r²SCAN+rVV10, of the guest and of 24 of the sheet's atoms about its way.", "cell": [[15.928, 3.065, 0.0], [-10.619, 12.261, 0.0], [0.0, 0.0, 18.0]], "empty": ["Mo -1.62 0.94 -0.09", "Te 0.00 0.00 -2.02", "Te -1.71 2.95 1.76", "Te -1.78 3.03 -1.82", "Mo 3.49 -2.02 -0.03", "Te 5.26 -3.04 1.79", "Te 5.30 -3.06 -1.78", "Mo 1.62 0.93 -0.09", "Te 3.41 0.00 1.76", "Te 3.51 0.03 -1.82", "Mo 0.00 4.03 -0.03", "Te 1.71 2.94 1.76", "Te 1.78 3.02 -1.81", "Mo 5.28 1.02 0.01", "Mo -1.76 -5.09 0.01", "Mo -3.49 -2.02 -0.03", "Te -1.70 -2.95 1.76", "Te -1.73 -3.06 -1.82", "Te -3.40 0.01 1.76", "Te -3.51 0.03 -1.81", "Mo 1.75 -5.08 0.02", "Mo -0.01 -1.87 -0.09", "Te 1.69 -2.94 1.76", "Te 1.72 -3.06 -1.81"], "landing_from_above": ["Cu 0.12 -0.06 1.48", "Mo -1.70 0.99 -0.05", "Te 0.02 -0.01 -1.87", "Te -1.70 2.98 1.79", "Te -1.77 3.04 -1.82", "Mo 3.49 -2.02 -0.01", "Te 5.28 -3.05 1.78", "Te 5.30 -3.07 -1.76", "Mo 1.76 1.09 -0.10", "Te 3.44 0.02 1.77", "Te 3.55 0.01 -1.84", "Mo 0.01 4.02 -0.02", "Te 1.74 3.02 1.80", "Te 1.79 3.10 -1.88", "Mo 5.29 1.00 0.01", "Mo -1.80 -5.07 0.00", "Mo -3.48 -2.02 -0.03", "Te -1.75 -3.01 1.80", "Te -1.79 -3.10 -1.88", "Te -3.43 -0.01 1.79", "Te -3.52 0.02 -1.82", "Mo 1.78 -5.08 0.01", "Mo -0.07 -2.07 -0.10", "Te 1.70 -2.99 1.77", "Te 1.76 -3.08 -1.84"], "landing_from_below": ["Cu 0.00 -2.04 -2.97", "Mo -1.81 0.96 -0.13", "Te 0.00 0.19 -1.95", "Te -1.74 2.94 1.75", "Te -1.80 3.10 -1.82", "Mo 3.55 -2.00 -0.05", "Te 5.28 -3.04 1.79", "Te 5.36 -3.07 -1.77", "Mo 1.81 0.96 -0.13", "Te 3.45 -0.01 1.79", "Te 3.59 0.02 -1.88", "Mo 0.00 4.06 0.00", "Te 1.73 2.94 1.75", "Te 1.80 3.10 -1.81", "Mo 5.29 1.00 0.01", "Mo -1.76 -5.11 -0.01", "Mo -3.54 -2.00 -0.05", "Te -1.69 -2.94 1.69", "Te -1.90 -3.14 -1.88", "Te -3.45 -0.01 1.78", "Te -3.60 0.02 -1.88", "Mo 1.76 -5.11 0.00", "Mo 0.00 -1.96 -0.20", "Te 1.69 -2.93 1.69", "Te 1.90 -3.14 -1.87"], "top_of_the_path": ["Cu 0.98 -1.54 -3.47", "Mo -1.80 0.93 -0.14", "Te 0.00 0.10 -1.93", "Te -1.74 2.94 1.73", "Te -1.80 3.08 -1.82", "Mo 3.55 -2.01 -0.03", "Te 5.29 -3.05 1.80", "Te 5.33 -3.08 -1.79", "Mo 1.78 0.95 -0.13", "Te 3.45 0.00 1.78", "Te 3.56 -0.01 -1.88", "Mo 0.00 4.06 -0.02", "Te 1.73 2.94 1.74", "Te 1.79 3.08 -1.83", "Mo 5.28 1.00 0.00", "Mo -1.74 -5.07 0.02", "Mo -3.51 -2.02 -0.04", "Te -1.71 -2.93 1.78", "Te -1.73 -3.04 -1.82", "Te -3.45 -0.01 1.78", "Te -3.60 0.00 -1.87", "Mo 1.75 -5.14 0.02", "Mo -0.03 -1.86 -0.07", "Te 1.71 -2.96 1.73", "Te 1.77 -3.08 -1.73"]}, "run_times": ["relaxation with r²SCAN+rVV10 in our DFT code (3 atoms): 9 s on 8 vCPUs (AMD EPYC).", "starting structures, relaxed by the learned potential PET-MAD-S 1.6 (62 atoms): 33 s on 4 vCPUs (AMD EPYC).", "r²SCAN+rVV10 relaxations in our DFT code, with searches for lower electronic states, 24 runs (62 to 63 atoms): 121 to 601 s each on 16 vCPUs (AMD EPYC).", "a search for resting places and paths, by the learned potential PET-MAD-S 1.6 (63 atoms): 468 s on 8 vCPUs (AMD EPYC).", "r²SCAN+rVV10 climbing elastic band in our DFT code, with a search for lower electronic states at its top, 5 runs (63 atoms): 742 to 2,816 s each on 16 vCPUs (AMD EPYC).", "single points in our DFT code, with searches for lower electronic states, by r²SCAN+rVV10, rev-vdW-DF2, RPBE, 5 runs (1 to 63 atoms): 31 to 958 s each on 16 vCPUs (AMD EPYC).", "HSE06+rVV10 single point in our DFT code, started from r²SCAN+rVV10's, with searches for lower electronic states, 5 runs (1 to 63 atoms): 22 to 53 s each on one H200.", "single points in our DFT code, with searches for lower electronic states, by r²SCAN+rVV10 (62 atoms): 252 s on 16 vCPUs (AMD EPYC).", "r²SCAN+rVV10 relaxation of the solid metal in our DFT code (1 atoms): 8 s on 8 vCPUs (AMD EPYC)."]}